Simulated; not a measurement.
{"formula": "Rh4PdGa3", "space_group": "P4/mmm", "property": "orbital make-up of the electronic states", "method": {"name": "r²SCAN, with Löwdin's projections of the states", "program": "our DFT code", "known_error": "In our tests on 61 crystals, our DFT code and VASP agreed within 0.05 eV on a centre and 1 point on a share nine times in ten, but another choice of orbitals often changes a share by 10 to 60% of itself, and typically moves a centre by 0.1 eV, or by 0.3 for an early metal's d and 0.7 for a metal's p."}, "notes": ["Our DFT code projects the states on free atoms' orbitals, made orthogonal by Löwdin's method, and our own script averages over energy, so counts and shares are approximate.", "A shell's centre is the mean energy of the middle 80% of its filled states, over all its element's atoms, and its marks are the means around their 10% and 90% points. Its count includes its share of the bonds, so a formally empty shell has one too.", "Energies are from the Fermi level, and states are counted down to −12 eV, or −17 for Ga 4s and Ga 4p. A shell may have gaps between its marks, so its centre is a mean and needn't be a level. Weight in a distant band can pull a mark far out, and the centre too.", "Densities of states are of both spins, and are converged to about 5%, except beside narrow peaks and in dips. Those at the Fermi level are averaged over about 0.1 eV, so beside a steep edge they take in its tail.", "The rest of the states lies in shells that aren't named, such as most elements' outer s, or in no orbital, as between the atoms. Most metals' empty p shells aren't projected on, so their neighbours' counts and shares take in part of that weight."], "caution": "The crystal's structure or ground state is in some doubt; see the notes after the results.", "values": {"filled_shells": {"Rh 4d": {"electrons_per_atom": 8.4, "centre_eV": -2.61, "lower_mark_eV": -5.0, "upper_mark_eV": -0.8}, "Pd 4d": {"electrons_per_atom": 9.2, "centre_eV": -2.88, "lower_mark_eV": -4.8, "upper_mark_eV": -0.7}, "Ga 4s": {"electrons_per_atom": 1.0, "centre_eV": -7.5, "lower_mark_eV": -9.6, "upper_mark_eV": -3.2}, "Ga 4p": {"electrons_per_atom": 2.0, "centre_eV": -4.21, "lower_mark_eV": -7.7, "upper_mark_eV": -1.4}}, "states_at_the_fermi_level_per_eV_per_atom": 0.65, "mean_states_per_eV_per_atom_in_ranges_from_the_fermi_level": {"−1.5 to 0 eV": 1.01, "−0.3 to 0 eV": 0.85, "0 to 0.3 eV": 0.55, "0 to 1.5 eV": 0.41}, "shares_at_the_fermi_level_percent": {"Rh 4d": 71, "Pd 4d": 20, "Ga 4p": 5, "Ga 4s": 1, "the rest": 2}, "states_at_the_fermi_level_per_eV_per_atom_of_its_element": {"Rh 4d": 0.93, "Pd 4d": 1.07, "Ga 4s": 0.019, "Ga 4p": 0.093}}, "structure": {"cell": {"a": 4.231, "c": 6.182}, "sites": [["Rh", "4i", 0, 0.5, 0.2644], ["Pd", "1a", 0, 0, 0], ["Ga", "1b", 0, 0, 0.5], ["Ga", "1c", 0.5, 0.5, 0], ["Ga", "1d", 0.5, 0.5, 0.5]], "relaxed_in": "r²SCAN", "starting_structure": "a calculated one from the Alexandria database"}, "ground_state": {"method": "r²SCAN", "program": "our DFT code", "energy_above_hull_meV_per_atom": 48, "magnetic_order": "ferromagnetic", "kind_of_order_is_decided_in_this_method": false}, "notes_on_the_results": {"notes": ["Within 1.5 eV of the Fermi level the density of states, per eV and atom and averaged over about 0.1 eV, is highest (1.69) at the lower end of that range. Within 1.5 eV of the Fermi level it is lowest (0.24) at +0.45 eV.", "The remaining notes are on the crystal's structure and ground state.", "The magnetic order is undecided, since the lowest states are too close to rank with confidence. DFT often gives a metal weak moments that the real one lacks, so this one's may not be real."]}, "run_times": {"this_property": ["Our DFT code, r²SCAN single point with density of states (8 atoms, 486 k-points, 2,816-point k-mesh for the density of states, spin-polarised): 34 s on 16 vCPUs (AMD EPYC)."]}}